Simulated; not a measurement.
{"formula": "Ba2Au4ZnSi3", "space_group": "P-4m2", "property": "electric field gradients and quadrupole couplings", "method": {"name": "r²SCAN", "program": "dft", "known_error": "In our tests on 74 crystals, 83 quadrupole couplings of various elements lay typically 10% from the measured ones, and within 25% four times in five, though small ones can be far off."}, "notes": ["Spin–orbit coupling is left out, which can move the gradients at and beside Au. In our tests it moved some heavy elements' by next to nothing, and Bi's in Bi₂Se₃ by over half."], "caution": "Some of these results are doubtful; see the notes after them.", "values": {"sites": null}, "structure": {"cell": {"a": 4.556, "c": 10.354}, "sites": [["Ba", "2g", 0, 0.5, 0.2513], ["Au", "1a", 0, 0, 0], ["Au", "1b", 0.5, 0.5, 0], ["Au", "2g", 0, 0.5, 0.623], ["Zn", "1c", 0.5, 0.5, 0.5], ["Si", "1d", 0, 0, 0.5], ["Si", "2g", 0, 0.5, 0.8754]], "relaxed_in": "r²SCAN", "starting_structure": "a calculated one from the Alexandria database"}, "ground_state": {"method": "r²SCAN", "program": "dft", "energy_above_hull_meV_per_atom": 42, "magnetic_order": "none"}, "notes_on_the_results": {"notes": ["The gradients are for atoms at rest. Vzz is the tensor's principal value of largest size, in 10²¹ V/m², and η its asymmetry. C_Q is the size of eQVzz/h, for ¹⁹⁷Au, which has spin 3/2 and Q = +547 mb (Stone, IAEA, INDC(NDS)-0833, 2021). A site's number counts its element's sites in the structure's order. None is given as a value, since a gradient at Au didn't settle.", "The gradient at Au1 didn't settle, since its Vzz of about −0.08 changes by 0.13 on a coarser mesh of k-points.", "At Au2, Vzz is under 0.005 in size, and is counted as zero, though the site's symmetry allows a gradient.", "At Au3, Vzz = +26.0 at right angles to c and η = 0.20, so ¹⁹⁷Au has C_Q = 344 MHz and its NQR line at 173 MHz.", "By Löwdin's projections, Au3's d orbitals hold 9.60 electrons, and dxy + dx²−y² − (dxz + dyz)/2 − dz² is −0.03, with z along the axis of Vzz. These counts move charge from anions to cations, so they compare only between sites with like neighbours, and to about 0.03 electron. A positive imbalance makes Vzz more positive, but uneven p orbitals, which aren't counted, often outweigh it.", "Vzz at other sites: Ba −3.16, Zn +4.91, Si1 −1.97, Si2 +0.85 (with η = 0.95, so of unsure sign).", "At another element's site that isn't called unsure, a coarser mesh of k-points may change the gradient by up to a quarter, or by 0.04 × 10²¹ V/m² where it is small."]}, "run_times": {"this_property": ["r²SCAN single point with electric field gradients (10 atoms, 1,960 k-points, 800 eV cutoff): 80 s on 16 vCPUs (AMD EPYC).", "r²SCAN single point with electric field gradients (10 atoms, 864 k-points, 800 eV cutoff): 2.6 min on 4 vCPUs (AMD EPYC).", "r²SCAN single point (10 atoms, 432 k-points): 41 s on 4 vCPUs (AMD EPYC).", "Together these used 35 vCPU-minutes."]}}